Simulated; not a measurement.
{"formula": "CaPtF6", "space_group": "R-3", "property": "electric field gradients and quadrupole couplings", "method": {"name": "r²SCAN", "program": "dft", "known_error": "In our tests on 74 crystals, 83 quadrupole couplings of various elements lay typically 10% from the measured ones, and within 25% four times in five, though small ones can be far off."}, "notes": ["The gradients are for atoms at rest. Vzz is the tensor's principal value of largest size. A coupling is the size of eQVzz/h, for the isotope's tabulated quadrupole moment Q (Stone, IAEA, INDC(NDS)-0833, 2021).", "Spin–orbit coupling is left out, which can move the gradients at and beside Pt. In our tests it moved some heavy elements' by next to nothing, and Bi's in Bi₂Se₃ by over half.", "The remaining notes are on the crystal's structure and ground state.", "In our tests on compounds of Rh, Ir, Pd, Pt or Au with oxygen or a halogen, the gap in r²SCAN was typically 30 to 50% narrower than HSE06's, which may itself be too wide.", "With spin–orbit coupling a gap in r²SCAN is usually too narrow, so it needn't be nearer the real one than the gap without."], "values": {"sites": {"Ca": {"Vzz_1e21_V_per_m2": -0.8, "asymmetry": 0.0, "Vzz_axis": "along c", "isotope": "43Ca", "quadrupole_coupling_size_MHz": 0.789, "highest_NQR_line_MHz": 0.169}, "Pt": {"Vzz_1e21_V_per_m2": null}, "F": {"Vzz_1e21_V_per_m2": 21.4, "asymmetry": 0.06}}}, "structure": {"cell": {"a": 5.227, "c": 14.859}, "sites": [["Ca", "3a", 0, 0, 0], ["Pt", "3b", 0, 0, 0.5], ["F", "18f", 0.0328, 0.3677, 0.2437]], "relaxed_in": "r²SCAN", "starting_structure": "a measured one from the Crystallography Open Database"}, "ground_state": {"method": "r²SCAN", "program": "dft", "energy_above_hull_meV_per_atom": 0, "magnetic_order": "none"}, "notes_on_the_results": {"notes": ["In 10²¹ V/m², Vzz comes out as +0.79 (asymmetry 0.00) at Pt. That isn't given as a value, since it's what is left of large parts that cancel, on which our codes have disagreed."]}, "run_times": {"this_property": ["r²SCAN single point with electric field gradients (8 atoms, 7×7×7 k-mesh): 5 s on 4 vCPUs (AMD EPYC)."]}}